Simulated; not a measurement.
{"formula": "Zr3Te4", "space_group": "C2/m", "property": "surface energy and work function", "of": {"face": "(1 0 -1)", "terminations": ["Te, with Zr at 1.29 Å beneath it as cut", "Zr, with Te at 0.74 Å and Te at 1.97 Å beneath it as cut"]}, "method": {"name": "r²SCAN+rVV10 on a slab", "program": "dft", "known_error": "In our r²SCAN tests, work functions were 0.2 eV too low on average and up to 0.7 (37 faces of 16 crystals), and five elements' mean surface energies within 21% of measurement; compounds' are untested."}, "notes": ["The surface stress is rough: in our test on one face of a metal, it went from 0.8 to 1.9 N/m with the mesh and the thickness.", "The cut isn't flat, but goes round some atoms.", "The cut breaks 11.5 Zr–Te (2.88 to 3.13 Å) and 1.9 Zr–Zr (3.34 Å) bonds per nm², for the two new faces together.", "The slab's two sides differ, so its energy and stress are their means, and any pair of numbers is in the order of the terminations.", "The slab is bare and stoichiometric. A learned potential (PET-OMat) chose its cut and starting positions, from which r²SCAN+rVV10 relaxed it, with its middle held. A reconstruction may have been missed, and no other thickness was tried.", "The values leave out spin–orbit coupling."], "caution": "The crystal's structure or ground state is in some doubt; see the notes after the results.", "values": {"mean_surface_energy_J_per_m2": 0.84, "work_function_eV": [4.09, 3.58], "mean_tensile_surface_stress_averaged_over_directions_N_per_m": 0.1, "outer_atoms_move_out_from_slab_middle_A": [{"Te": -0.12}, {"Zr": -0.33}]}, "structure": {"cell": {"a": 15.134, "b": 3.926, "c": 7.294, "beta": 118.45}, "sites": [["Zr", "2a", 0, 0, 0], ["Zr", "4i", 0.2494, 0, 0.3022], ["Te", "4i", 0.1031, 0, 0.449], ["Te", "4i", 0.3643, 0, 0.0412]], "relaxed_in": "r²SCAN+rVV10", "starting_structure": "a guess, made by putting other elements into another crystal's structure, and relaxing or resizing it with learned potentials", "slab": {"atoms": 28, "thickness_A": 14.6, "surface_cell": {"a": 3.93, "b": 13.31, "gamma": 90.0}}}, "ground_state": {"method": "r²SCAN+rVV10", "program": "dft", "energy_above_hull_meV_per_atom": 14, "magnetic_order": "none"}, "notes_on_the_results": {"notes": ["The remaining notes are on the crystal's structure and ground state.", "Another structure of this formula, one built by analogy with a form of Hf₃Te₄, in space group P6_3/m, lies 13 meV per atom below the crystal."]}, "run_times": {"this_property": ["The learned potential PET-OMat, first guess at the structure, which DFT may not use (7 atoms): 4 s on 4 vCPUs (AMD EPYC).", "The learned potential PET-OMat, screening and relaxations of candidate slabs, 3 runs (at most 112 atoms): from 90 s (1 face) to 3.4 min (15 faces) on 16 vCPUs, summing to 7.1 min.", "r²SCAN+rVV10 relaxation in a fixed cell, 4 runs (cell with vacuum): from 33 s (14 atoms, 50 k-points, 5 steps) to 2.5 min (28 atoms, 30 k-points, 6 steps) on 16 vCPUs (Intel Xeon), summing to 6.8 min.", "r²SCAN+rVV10 single point, 7 runs: from 37 s (7 atoms, 1,078 k-points) to 2.0 min (28 atoms, 70 k-points, cell with vacuum) on 16 vCPUs (Intel Xeon), summing to 8.1 min.", "Together these used 5.9 vCPU-hours.", "These runs were for 4 cuts of its faces together."]}}